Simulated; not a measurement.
{"formula": "W2MnB2", "space_group": "P4/mbm", "property": "magnetocrystalline anisotropy and orbital moments", "method": {"name": "r²SCAN with spin–orbit coupling, in the projected form, by second variation, summed by tetrahedra, without the spins' canting", "program": "dft", "known_error": "On 20 ferromagnetic metals in our tests, given their measured structures and orders, it had the measured easy direction for 16 and the anisotropy constant within a factor of two for 10, but another order can reverse its sign. r²SCAN has no unique form for spins that can tilt. On 60 random magnets with small cells, in the DFT code but with smearing, older PAW data and coarser k-meshes, the spin–orbit part in its multicollinear form, which we trust less, differed from the projected form's by a median of 21%, and had the other sign for 6."}, "notes": ["With so heavy an element, second variation can be a third off a self-consistent result.", "The anisotropy is for 0 K, and includes the dipolar energy. We haven't tested the orbital moments against measurements.", "The remaining notes are on the crystal's structure and ground state.", "r²SCAN can give a metal moments that are too large, or that the real one lacks, and can choose the wrong order."], "caution": "The crystal's structure or ground state is in some doubt; see the notes after the results.", "structure": {"cell": {"a": 5.789, "c": 3.165}, "sites": [["W", "4g", 0.1776, 0.6776, 0], ["Mn", "2b", 0, 0, 0.5], ["B", "4h", 0.3869, 0.8869, 0.5]], "relaxed_in": "r²SCAN", "starting_structure": "a measured one from the Crystallography Open Database"}, "values": {"anisotropy_constant_MJ_per_m3": -2.79, "anisotropy_energy_meV_per_magnetic_atom": -0.92, "easy_plane_at_right_angles_to": "c", "direction_is_clear_of_the_k_point_error": true, "orbital_moments_μB": {"spins along c": {"Mn": 0.104}, "spins along a": {"Mn": 0.109}}}, "ground_state": {"method": "r²SCAN", "program": "dft", "energy_above_hull_meV_per_atom": 0, "magnetic_order": "antiferromagnetic"}, "notes_on_the_results": {"notes": ["In the calculated order, spins are parallel out to 3.17 Å, and opposed in all of the Mn–Mn pairs at 4.09 Å and in all at 5.17 Å. The real crystal's pattern can be another.", "Spin–orbit coupling is added to the collinear state by second variation. In r²SCAN the spin moments within atomic spheres are Mn ±2.42 μB.", "The spins lie in the plane at right angles to c. Along c they cost 0.92 meV per magnetic atom more, so K = −2.79 MJ/m³, to within about 0.15 from the k-points and how they are summed.", "In meV per magnetic atom, the energy along a less that along c is made of −0.86 from spin–orbit coupling in second variation with smearing, −0.10 from removing the smearing and +0.03 from the dipolar fields between the atoms (without a sample's shape). Half the change in each element's spin–orbit energy is W −0.32, Mn −0.32, B +0.00. That splits what two elements cause together equally between them, and would add up to the first part if second order were exact.", "Orbital moments are means over a site's atoms, projected on orthogonalised (Löwdin) atomic orbitals, in second variation, and positive where parallel to the atom's spin.", "The dipolar part is summed over the spin density of the run without spin–orbit coupling. It leaves out each atom's field on itself, taking an atom to be all the points that lie nearest to it. With touching spheres as the atoms, it would be +0.04 meV per magnetic atom, in place of +0.03.", "In its projected form, r²SCAN sees the spin density only along the direction that is being tested, so a tilt of the spins away from that direction has no exchange field. Symmetry lets the spins cant when they lie along some of these directions. The projected form leaves out the energy of that canting, which can exceed the whole anisotropy, and reverse its sign.", "The finest k-mesh has 11,664 points. The directions' energies are summed on it by tetrahedra, which have no smearing but converge more slowly with the k-mesh. The density, the spin and orbital moments and the elements' shares have a Gaussian smearing of 0.1 eV. The PAW data and the cutoff, of 528 eV, are the defaults of the DFT code.", "The remaining notes are on the crystal's structure and ground state.", "Learned potentials relaxed some other structures of this formula and put them higher, and DFT didn't calculate them, so one may still be lower."]}, "run_times": {"this_property": ["r²SCAN single point (10 atoms, 432 k-points, spin-polarised): 14 s on 4 vCPUs (Intel Xeon).", "NumPy and SciPy, dipolar sum over the spin density: 4 s on 4 vCPUs (Intel Xeon).", "r²SCAN single point with force-theorem magnetic anisotropy, continued from the converged state, 2 runs (10 atoms, 432 k-points, spin-polarised): 3.2 min (3,456-point k-mesh for the non-self-consistent bands) and 7.6 min (11,664-point k-mesh for the non-self-consistent bands) on 4 vCPUs (Intel Xeon).", "Together these used 45 vCPU-minutes."]}}